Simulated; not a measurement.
{"formula": "Ti8Ni3Ru", "space_group": "P4/mmm", "property": "plasma frequency and Fermi velocity", "method": {"name": "r²SCAN", "program": "The DFT code and BoltzTraP2 26.3.1", "known_error": "In our tests on 28 metals, its plasma frequencies missed the measured ones by 13% in the median and were mostly too high, most of all in the magnets Fe and FeSn, at 1.7 and 2.6 times the measured."}, "notes": ["BoltzTraP2 interpolated the bands from 312 irreducible k-points. The sums over the Fermi surface are at 300 K, without spin–orbit coupling. The plasma frequency is Drude's, unscreened. All electrons are taken to have one mean free path λ, which isn't calculated. Correlations that make electrons heavier are left out."], "structure": {"cell": {"a": 3.021, "c": 19.228}, "sites": [["Ti", "2g", 0, 0, 0.1706], ["Ti", "2g", 0, 0, 0.3269], ["Ti", "2h", 0.5, 0.5, 0.0783], ["Ti", "2h", 0.5, 0.5, 0.4201], ["Ni", "1a", 0, 0, 0], ["Ni", "2h", 0.5, 0.5, 0.2489], ["Ru", "1b", 0, 0, 0.5]], "relaxed_in": "r²SCAN", "starting_structure": "a calculated one, made by putting other elements into a structure from the Materials Project or the Crystallography Open Database and relaxing it with the learned potential PET-OMat"}, "values": {"plasma_frequency_eV": 3.87, "rms_fermi_velocity_1e5_m_per_s": 3.42, "resistivity_times_mean_free_path_1e-16_ohm_m2": 11.7, "lowest_plasma_frequency_eV": 2.67, "highest_plasma_frequency_eV": 4.35, "resistivity_times_mean_free_path_along_best_axis_1e-16_ohm_m2": 9.26, "resistivity_times_mean_free_path_along_worst_axis_1e-16_ohm_m2": 24.1}, "ground_state": {"method": "r²SCAN", "program": "dft", "energy_above_hull_meV_per_atom": 10, "magnetic_order": "none"}, "notes_on_the_results": {"notes": ["The plasma frequency is 4.35 eV in the ab plane and 2.67 along c, with a root mean square of 3.87. On their own k-mesh, these sums have 0.72 states per eV and atom at the Fermi level.", "The resistivity times λ is 9.26 × 10⁻¹⁶ Ω m² in the ab plane and 24.1 along c, with a harmonic mean of 11.7."]}, "run_times": {"this_property": ["r²SCAN single point with band energies (12 atoms, 242 k-points, bands at 63 k-points): 21 s on 4 vCPUs (AMD EPYC).", "r²SCAN single point with band energies, 4 runs (12 atoms, 242 k-points): from 10 s (bands at 135 k-points) to 22 s (bands at 320 k-points) on 16 vCPUs (AMD EPYC), summing to 66 s.", "BoltzTraP2, band interpolation and Boltzmann transport, 3 runs (12 atoms, 12 bands): from 4 s (135 irreducible k-points) to 5 s (63 irreducible k-points) on 4 vCPUs (Intel Xeon), summing to 13 s.", "Together these used 20 vCPU-minutes."]}}